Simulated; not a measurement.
{"material": "amorphous SiO₂/largely crystalline HfO₂ with an oxide layer of Be", "family": "dipole layers between amorphous silica and largely crystalline hafnia", "design": {"dopant": "Be", "codopant": null, "share": 50}, "added_cations_1e14_per_cm2": {"Be": 7.26}, "method": "Learned potentials made this structure. NEP89 quenched the two films, and PET-MAD relaxed them, and then, with every mass set to 25 u, melted the middle of the stack at 5000 K, held it at 3200 K for 4.5 ps, cooled it to 1400 K in 9 ps and then to 100 K, and relaxed it. r²SCAN at 500 eV (PAW, Γ point, dipole correction) then relaxed it for up to 12 steps, towards 0.12 eV/Å. Atoms tagged 0 stayed where the potentials put them, and those tagged 2 moved as one body. The undoped stacks' and crystalline oxides' values were calculated beforehand in the DFT code, with the same PAW files. A threshold shift is the vacuum step of a blank, which is the same stack with a layer of HfO₂, less this stack's.", "check_against_measurements": "This method missed its check: for six elements, differences between mean shifts were 0.32 V off, where 0.25 was allowed and predicting no change gives 0.44. That supports a large change's direction, and not its size. The other quantities are unchecked. No measured shift was compared for Be.", "limits": "There is no silicon channel, gate metal or fixed charge, and the layer was put at the interface by hand. The potentials have no explicit long-range electrostatics. PET-MAD's energies favour large dipoles more than r²SCAN's do, so it probably exaggerates differences between layers. The slab's free faces can set its gap. The melt's height is fixed by an assumed volume for each oxide, which the added thickness mostly repeats.", "note": "This is one small glass. Its step scatters from glass to glass by 0.6 to 1.2 V, depending on the layer, so only the mean of many is a prediction. A state's shares are as the DFT code divides it among the atoms, and another division would give other shares.", "zero_of_the_shifts": "The blank only adds HfO₂ to HfO₂, which should shift nothing, yet its vacuum step lies 0.26 ± 0.05 V from that of the stack with no layer, for an unknown cause. So the zero of these shifts is unsure by about that much, and those from the blank were mostly more negative than the measured ones.", "threshold_shift_of_all_cells_V": {"mean": 0.151, "standard_error": 0.078, "cells": 127, "mean_from_the_stack_with_no_layer": 0.411}, "r2SCAN": {"vacuum_step_hafnia_less_silica_eV": -1.976, "slab_gap_eV": 3.718, "highest_filled_state_shares": {"Si": 0.02, "O": 0.94, "Hf": 0.01, "Be": 0.03}, "lowest_empty_state_shares": {"Si": 0.0, "O": 0.39, "Hf": 0.61, "Be": 0.0}, "threshold_shift_V": 0.448, "largest_force_left_eV_per_angstrom": 0.068, "dopants": {"Be": {"effective_coordination_number": 3.34, "oxygen_bond_angstrom": 1.591, "share_of_its_oxygens_on_Si": 0.38, "share_of_its_oxygens_on_Hf": 0.67}}, "Si_O_Si_bridges": 42, "oxygens_on_one_Si": 12, "O_O_bonds": 0}, "structure_from_the_learned_potentials": {"cell_angstrom": [10.5, 10.5, 28.0], "elements": "Si O O O O O O O O O Si O Si O O Si Si Si O O O O Si O O O O O Si O O Si O O O Si Si O O O O O O O O Si O Si O O Si Si Si O Si Si Si Si O O Si O O Si O O O Si O O Si O O O Hf Hf Hf O O Hf Hf O O O O Hf O O O Hf O O Hf O O O Hf O O Hf Hf Hf O Hf O O O O Hf O Hf O O O Hf Hf O O O O Hf O Hf O Hf O O O O Hf O O O O O O O Hf O O O O Hf Hf Be Be Be O Be O Be O O Be O O Be O O Be", "tags": "1011111110001011000010010010010011111100010010001011111110001100110001112112111111112222111212121212212112212222211121222121221212221121112112221111111111111111", "positions_angstrom": [[6.356, 3.957, 11.91], [1.604, 3.578, 8.88], [9.043, 1.639, 9.885], [0.659, 2.939, 11.095], [7.051, 9.205, 13.339], [8.376, 9.616, 10.004], [7.743, 2.007, 14.229], [6.012, 4.864, 10.598], [5.233, 9.601, 11.215], [5.848, 6.997, 9.243], [1.526, 3.075, 7.347], [8.261, 9.441, 5.616], [8.809, 2.762, 13.274], [1.726, 1.472, 7.281], [9.29, 8.202, 12.062], [1.82, 8.673, 13.799], [8.939, 3.014, 6.262], [4.393, 4.19, 7.289], [9.164, 0.213, 7.739], [5.529, 4.785, 6.23], [2.797, 9.257, 10.27], [5.599, 0.946, 6.444], [9.341, 0.075, 6.121], [8.623, 9.554, 18.209], [7.541, 5.536, 7.8], [2.897, 3.779, 6.683], [3.844, 1.143, 10.366], [0.413, 10.182, 5.859], [8.28, 0.438, 9.059], [1.933, 7.73, 12.43], [4.138, 5.215, 8.522], [7.196, 8.347, 6.248], [1.518, 5.424, 11.031], [5.26, 0.255, 13.751], [0.701, 0.337, 10.475], [10.271, 1.595, 10.958], [1.296, 9.502, 9.722], [5.6, 2.55, 11.68], [1.435, 9.415, 8.099], [3.192, 10.084, 6.211], [8.231, 4.339, 5.558], [9.583, 1.576, 12.448], [5.116, 2.912, 7.984], [6.744, 0.899, 8.774], [8.464, 6.952, 9.931], [7.1, 5.345, 6.24], [7.702, 2.66, 7.285], [7.386, 6.855, 8.744], [2.559, 7.647, 14.886], [7.171, 6.848, 5.56], [1.765, 3.914, 10.44], [4.908, 5.819, 9.844], [3.997, 2.297, 11.474], [7.935, 3.717, 12.25], [4.17, 10.104, 10.056], [9.212, 8.29, 10.468], [5.443, 9.413, 12.836], [1.708, 10.411, 6.843], [7.702, 8.119, 7.777], [9.097, 1.572, 5.47], [4.354, 4.813, 14.061], [3.126, 5.432, 13.162], [4.488, 10.1, 8.44], [6.295, 1.896, 7.582], [0.247, 8.309, 9.977], [3.195, 2.074, 12.801], [5.653, 8.899, 6.266], [4.717, 10.113, 6.831], [10.487, 3.394, 6.773], [3.327, 3.626, 10.78], [2.602, 6.325, 11.873], [3.868, 6.517, 10.87], [4.534, 5.818, 22.53], [1.269, 5.807, 18.806], [5.131, 5.757, 17.114], [5.972, 9.321, 21.003], [7.65, 4.06, 18.268], [3.417, 9.529, 18.523], [1.008, 7.591, 16.907], [7.409, 0.761, 18.382], [2.232, 7.811, 18.487], [0.27, 5.845, 15.224], [6.262, 0.904, 16.651], [6.24, 5.84, 18.88], [2.092, 5.82, 22.479], [0.722, 2.32, 20.998], [9.784, 9.32, 22.53], [4.858, 0.571, 20.712], [0.718, 3.93, 16.865], [4.679, 2.461, 17.094], [8.638, 9.776, 15.378], [10.107, 7.57, 20.715], [6.936, 0.382, 14.801], [4.859, 7.569, 20.716], [4.097, 7.354, 17.835], [10.108, 4.071, 20.714], [10.1, 9.277, 16.845], [2.092, 2.32, 22.471], [4.618, 6.048, 15.128], [8.638, 4.069, 22.107], [5.975, 2.32, 21.008], [10.315, 5.766, 17.24], [9.784, 5.82, 22.53], [7.657, 7.551, 18.395], [6.692, 7.037, 16.658], [4.858, 4.069, 20.716], [2.134, 0.568, 20.516], [8.835, 5.782, 18.741], [0.723, 5.821, 21.004], [2.092, 9.324, 22.476], [3.386, 4.068, 22.104], [7.343, 2.323, 22.486], [7.386, 4.066, 20.523], [6.084, 2.319, 18.854], [2.033, 3.801, 18.436], [8.771, 8.235, 13.889], [7.386, 0.575, 20.523], [9.056, 7.441, 16.796], [7.385, 7.57, 20.522], [4.533, 9.319, 22.527], [3.386, 0.568, 22.101], [8.57, 2.292, 18.106], [5.972, 5.819, 21.006], [3.997, 3.465, 14.887], [3.387, 7.568, 22.105], [7.343, 9.323, 22.476], [6.123, 9.135, 18.79], [2.136, 4.072, 20.517], [0.861, 9.339, 18.805], [8.637, 7.569, 22.106], [9.786, 2.318, 22.527], [10.107, 0.569, 20.712], [6.168, 3.997, 16.874], [3.66, 4.396, 17.428], [4.533, 2.317, 22.53], [3.435, 2.247, 18.659], [0.928, 2.176, 18.908], [2.18, 0.638, 18.217], [7.343, 5.821, 22.478], [8.334, 6.393, 14.408], [0.286, 8.379, 14.498], [2.135, 7.57, 20.521], [0.723, 9.32, 21.002], [8.638, 0.569, 22.106], [4.715, 8.76, 18.3], [4.011, 7.355, 14.478], [2.879, 2.56, 14.162], [1.554, 2.244, 14.875], [9.398, 5.152, 14.794], [9.779, 3.668, 14.265], [1.104, 7.124, 15.33], [8.596, 4.926, 16.396], [2.129, 10.187, 14.06], [7.956, 6.38, 15.949], [5.701, 4.701, 13.195], [3.301, 1.098, 16.458], [1.941, 0.74, 15.313], [0.962, 0.192, 16.549], [4.628, 8.167, 13.398], [0.556, 3.264, 15.359]]}, "structure_after_r2SCAN": {"cell_angstrom": [10.5, 10.5, 28.0], "elements": "Si O O O O O O O O O Si O Si O O Si Si Si O O O O Si O O O O O Si O O Si O O O Si Si O O O O O O O O Si O Si O O Si Si Si O Si Si Si Si O O Si O O Si O O O Si O O Si O O O Hf Hf Hf O O Hf Hf O O O O Hf O O O Hf O O Hf O O O Hf O O Hf Hf Hf O Hf O O O O Hf O Hf O O O Hf Hf O O O O Hf O Hf O Hf O O O O Hf O O O O O O O Hf O O O O Hf Hf Be Be Be O Be O Be O O Be O O Be O O Be", "tags": "1011111110001011000010010010010011111100010010001011111110001100110001112112111111112222111212121212212112212222211121222121221212221121112112221111111111111111", "positions_angstrom": [[6.216, 3.798, 11.854], [1.604, 3.578, 8.88], [9.053, 1.643, 9.846], [0.615, 2.859, 11.111], [6.813, 8.907, 13.293], [8.359, 9.616, 10.005], [7.55, 1.704, 14.082], [5.939, 4.807, 10.607], [5.131, 9.421, 11.166], [5.848, 6.997, 9.243], [1.526, 3.075, 7.347], [8.261, 9.441, 5.616], [8.62, 2.512, 13.181], [1.726, 1.472, 7.281], [9.219, 8.209, 12.065], [1.58, 8.435, 13.78], [8.939, 3.014, 6.262], [4.393, 4.19, 7.289], [9.164, 0.213, 7.739], [5.529, 4.785, 6.23], [2.747, 9.108, 10.239], [5.599, 0.946, 6.444], [9.341, 0.075, 6.121], [8.27, 9.205, 18.112], [7.541, 5.536, 7.8], [2.897, 3.779, 6.683], [3.702, 1.007, 10.327], [0.413, 10.182, 5.859], [8.28, 0.438, 9.059], [1.769, 7.581, 12.378], [4.138, 5.215, 8.522], [7.196, 8.347, 6.248], [1.426, 5.359, 10.947], [5.044, 0.002, 13.676], [0.679, 0.264, 10.463], [10.248, 1.512, 10.936], [1.26, 9.432, 9.706], [5.481, 2.39, 11.585], [1.435, 9.415, 8.099], [3.192, 10.084, 6.211], [8.231, 4.339, 5.558], [9.495, 1.395, 12.382], [5.116, 2.912, 7.984], [6.744, 0.899, 8.774], [8.431, 6.933, 9.953], [7.1, 5.345, 6.24], [7.702, 2.66, 7.285], [7.386, 6.855, 8.744], [2.312, 7.382, 14.846], [7.171, 6.848, 5.56], [1.703, 3.839, 10.441], [4.895, 5.814, 9.837], [3.872, 2.146, 11.436], [7.79, 3.525, 12.19], [4.094, 9.987, 10.022], [9.173, 8.281, 10.471], [5.227, 9.154, 12.779], [1.708, 10.411, 6.843], [7.702, 8.119, 7.777], [9.097, 1.572, 5.47], [4.14, 4.567, 13.975], [2.972, 5.278, 13.07], [4.488, 10.1, 8.44], [6.295, 1.896, 7.582], [0.194, 8.254, 9.951], [3.057, 1.854, 12.742], [5.653, 8.899, 6.266], [4.717, 10.113, 6.831], [10.487, 3.394, 6.773], [3.246, 3.523, 10.814], [2.506, 6.228, 11.8], [3.808, 6.455, 10.853], [4.141, 5.429, 22.419], [0.909, 5.438, 18.711], [4.797, 5.385, 17.022], [5.58, 8.932, 20.893], [7.324, 3.737, 18.167], [3.066, 9.158, 18.425], [0.703, 7.245, 16.823], [7.069, 0.41, 18.28], [1.898, 7.434, 18.394], [0.014, 5.546, 15.121], [5.983, 0.578, 16.536], [5.892, 5.451, 18.78], [1.7, 5.431, 22.368], [0.33, 1.932, 20.887], [9.392, 8.931, 22.419], [4.465, 0.182, 20.601], [0.388, 3.593, 16.759], [4.358, 2.109, 17.034], [8.38, 9.485, 15.303], [9.714, 7.182, 20.605], [6.714, 0.112, 14.71], [4.466, 7.18, 20.606], [3.755, 6.971, 17.757], [9.716, 3.682, 20.603], [9.806, 8.943, 16.773], [1.7, 1.932, 22.361], [4.375, 5.787, 15.059], [8.246, 3.68, 21.996], [5.583, 1.931, 20.898], [9.994, 5.429, 17.118], [9.392, 5.431, 22.419], [7.325, 7.216, 18.286], [6.386, 6.66, 16.575], [4.466, 3.68, 20.605], [1.741, 0.179, 20.406], [8.503, 5.439, 18.637], [0.331, 5.432, 20.893], [1.7, 8.935, 22.366], [2.993, 3.679, 21.994], [6.951, 1.934, 22.375], [6.994, 3.677, 20.412], [5.697, 1.916, 18.758], [1.678, 3.433, 18.33], [8.544, 7.975, 13.826], [6.993, 0.187, 20.412], [8.743, 7.12, 16.687], [6.992, 7.181, 20.411], [4.141, 8.93, 22.417], [2.994, 0.18, 21.991], [8.216, 1.956, 18.053], [5.58, 5.43, 20.895], [3.726, 3.242, 14.806], [2.995, 7.18, 21.995], [6.95, 8.935, 22.366], [5.755, 8.749, 18.678], [1.743, 3.683, 20.407], [0.503, 8.964, 18.706], [8.245, 7.181, 21.995], [9.394, 1.93, 22.416], [9.714, 0.181, 20.601], [5.85, 3.635, 16.784], [3.328, 4.032, 17.358], [4.141, 1.929, 22.42], [3.076, 1.886, 18.579], [0.57, 1.806, 18.795], [1.843, 0.279, 18.126], [6.951, 5.432, 22.368], [8.09, 6.112, 14.283], [0.051, 8.098, 14.476], [1.743, 7.181, 20.411], [0.33, 8.931, 20.891], [8.246, 0.181, 21.996], [4.352, 8.381, 18.188], [3.755, 7.076, 14.394], [2.649, 2.304, 14.086], [1.32, 1.977, 14.79], [9.141, 4.882, 14.666], [9.554, 3.398, 14.201], [0.836, 6.83, 15.25], [8.285, 4.612, 16.263], [1.883, 9.946, 14.02], [7.654, 6.06, 15.824], [5.523, 4.447, 13.173], [2.992, 0.756, 16.373], [1.668, 0.463, 15.248], [0.639, -0.122, 16.458], [4.393, 7.923, 13.342], [0.29, 2.98, 15.246]]}, "run_times": ["melt and quench of 2 cells with the learned potential PET-MAD, 64 runs (160 atoms): 2,552 to 5,423 s each on 4 vCPUs (AMD EPYC, Intel Xeon).", "r²SCAN relaxation, 127 runs (160 atoms): 100 to 763 s each on 16 vCPUs (AMD EPYC, Intel Xeon).", "HSE06 single point, 4 runs (160 atoms): 381 to 795 s each on 16 vCPUs (AMD EPYC, Intel Xeon)."]}